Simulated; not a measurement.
{"step": "CCHCHCO* → CHCHC* + CO*", "face": "Ir(211)", "about": "Part of a network of reactions for the thermal atomic layer deposition of Ir on itself. The slab was cut from the crystal at rev-vdW-DF2's lattice (a = 3.859 Å), and is 8.5 Å thick, with its lowest 50% of atoms held. It has (111) terraces three atoms wide, between (100) steps. In rev-vdW-DF2's tests of this slab with Cl, CO and an adatom, a finer k-mesh than the energies' moved an energy of adsorption by up to 0.008 eV (0.4%), a wider cell (where the site was the same) by 0.009 eV (0.5%), and more held layers by 0.02 eV (1.2%), where the percentages are of those energies' mean size.", "method": "Plane-wave PAW DFT in our DFT code. rev-vdW-DF2 made the structures and vibrations, from starts that learned potentials proposed, and r²SCAN+rVV10, optB88-vdW and RPBE are single points on those structures. optB88-vdW is close kin to rev-vdW-DF2, so their agreement shows little, and RPBE has no dispersion, so it binds large fragments too weakly. A star marks what is adsorbed. Each fragment is alone in its cell on a clean face, where a film that grows is crowded and rough. Energies are electronic, with no zero-point energy unless they say so. The slab is Ir72, with its lowest 36 atoms held, in a cell of 1.09 nm² by 25 Å, with a dipole correction. Its k-mesh is 2×2 shifted for structures and 3×3 shifted for energies, which are extrapolated from a Gaussian smearing of 0.2 eV. Each energy had a search for lower electronic states. rev-vdW-DF2's also tested for a magnet, and the other methods have spin only where it found one. Wavenumbers are with the slab held still, so by the reduced mass the stretch of a bond to one of its atoms is too low, by up to about half where that atom is much the lighter. Reactants and products are each at their lowest found, and apart, from runs that aren't among those timed here. Atoms count as bonded within 1.22 times the sum of their covalent radii plus 0.1 Å, and hollows of different stacking aren't told apart.", "search": "The learned potential PET-MAD began 18 scans and 40 guesses with the bonds half made, and refined the lowest, which it also tried at 24 other places. Another learned potential climbed from 32 copies of the lowest tops. DFT tried 2 of the lowest paths, and a lower one may exist. Moves between sites and conformers are taken to be faster than the step. One calculator jumped between all these structures, which is the likely cause of any warning on its trajectory's energy.", "known_errors": ["Against 15 barriers of small molecules on Ru, Rh, Ir and NiAl, derived from measurements (three are those of functionals that match molecular beams, one of them RPBE), the mean absolute error was 0.41 eV (46% of the mean size) in rev-vdW-DF2, 0.50 (55%) in r²SCAN+rVV10, 0.35 (39%) in optB88-vdW and 0.16 (18%) in RPBE. On average rev-vdW-DF2 put the 7 from the gas 0.56 eV (77%) too low, the 5 splittings on the surface 0.29 eV (31%) too low and the 3 recombinations 0.28 eV (22%) too high. In rev-vdW-DF2, 29 differences between them of over 0.2 eV (0.87 on average) were 58% off, and 86% had the right sign. So rev-vdW-DF2 missed our pass mark (0.2 eV and 25%, with differences under 50% off and 85% right in sign). RPBE met it. Trends between faces are barely tested. No measured case had a halogen, a precursor or a large ligand, or was on Mo or a silicide.", "A random 162 steps were searched again on PET-MAD alone, about three times as hard and from another seed. In rev-vdW-DF2 its top was over 0.1 eV lower (about 14% of a typical barrier) in 24, and that much higher in 11. Only 10 of the lower ones were converged saddles that lead to the products, and those were at most 0.5 eV lower.", "As a test of the program alone, VASP made r²SCAN+rVV10 single points on the same structures for 1099 steps of smaller fragments without spin. Its barriers differed from our DFT code's by a mean 0.004 eV (0.6% of their mean size), and by at most 0.03."], "outcome": "The top is a saddle that was converged on DFT's forces, with a negative curvature along its mode. DFT relaxations from its two sides gave the structures before and after it. Those could stop at 0.05 eV/Å, so either may be a shelf and no true minimum.", "top_above_the_reactants_eV": {"rev-vdW-DF2": 0.28, "r²SCAN+rVV10": 0.17, "optB88-vdW": 0.41, "RPBE": 0.43, "range": "0.26 eV, 81% of their mean size (0.24 eV without RPBE)"}, "reaction_energy_eV": {"rev-vdW-DF2": -1.26, "r²SCAN+rVV10": -1.48, "optB88-vdW": -1.18, "RPBE": -1.23, "range": "0.30 eV, 23% of their mean size (0.30 eV without RPBE)", "signs": "agree"}, "rates": {"about": "By transition-state theory, at kT/h over the highest in free energy of the top and the two sides, with no tunnelling, diffusion or count of equivalent paths. Where two fragments meet, a constant is per site, and is to be multiplied by both coverages. The adsorbate's atoms vibrate harmonically on a rigid slab, with imaginary modes and those under 50 cm⁻¹ raised to that, which understates the entropy of what is loosely bound.", "°C": [200, 300, 400], "forward": {"rev-vdW-DF2_zero_point_change_to_the_top_eV": -0.07, "rev-vdW-DF2_prefactor_over_the_top_at_300_°C_per_s": "1.5e+13", "log10_rate_constant_per_s": {"rev-vdW-DF2": [10.9, 11.4, 11.7], "r²SCAN+rVV10": [12.0, 12.3, 12.5], "optB88-vdW": [9.5, 10.2, 10.7], "RPBE": [9.3, 10.0, 10.6], "range": [2.7, 2.3, 1.9], "range_without_RPBE": [2.5, 2.1, 1.8]}}, "backward": {"rev-vdW-DF2_zero_point_change_to_the_top_eV": -0.01, "rev-vdW-DF2_prefactor_over_the_top_at_300_°C_per_s": "1.9e+12", "log10_rate_constant_per_s": {"rev-vdW-DF2": [-4.0, -1.2, 0.8], "r²SCAN+rVV10": [-5.2, -2.1, 0.0], "optB88-vdW": [-4.5, -1.6, 0.5], "RPBE": [-5.3, -2.2, 0.0], "range": [1.3, 1.0, 0.8], "range_without_RPBE": [1.2, 0.9, 0.8]}}}, "in_rev-vdW-DF2": {"apart": {"CCHCHCO*": "C to 3 Ir; C to 1 Ir; O to 1 Ir", "CHCHC*": "C to 3 Ir; C to 1 Ir; C to 2 Ir", "CO*": "C to 1 Ir"}, "along_the_path": {"before": {"eV_against_the_top_on_the_structures_mesh": -0.03, "parting_C4–C6_Å": 1.54, "bonded": "C to 3 Ir; C to 1 Ir (×2); C to 2 Ir"}, "top": {"eV_against_the_top_on_the_structures_mesh": 0.0, "parting_C4–C6_Å": 1.68, "bonded": "C to 3 Ir; C to 1 Ir (×2); C to 2 Ir"}, "after": {"eV_against_the_top_on_the_structures_mesh": -1.26, "parting_C4–C6_Å": 2.86, "bonded": "C to 3 Ir; C to 1 Ir; C to 2 Ir (×2)"}}, "at_the_top": {"bonds_to_the_slab_Å": {"C1–Ir(s)": [2.0, 2.04, 2.07], "C2–Ir(s)": [2.32], "C4–Ir(s)": [2.18, 2.26], "C6–Ir(s)": [1.89]}, "own_bonds_Å": {"C1–C2": 1.45, "C2–H3": 1.1, "C2–C4": 1.45, "C4–H5": 1.1, "C4–C6": 1.68, "C6–O7": 1.18}, "bader_charge_e": -0.58, "bader_charges_e": {"C1": -0.36, "C2": -0.04, "H3": 0.09, "C4": -0.22, "H5": 0.1, "C6": 0.91, "O7": -1.06}, "work_function_eV": {"clean": 5.53, "with_it": 5.38}, "d_band_centre_of_the_bonded_atoms_when_clean_eV": -2.1, "largest_move_of_a_slab_atom_Å": 0.17, "wavenumbers_cm-1": "274i 60 149 270 335 366 392 457 475 495 588 689 812 885 1010 1138 1186 1300 1813 3019 3042", "structure_Å": "C1 0.00 0.00 0.15; C2 -0.94 -0.27 1.23; H3 -1.25 0.59 1.84; C4 -1.26 -1.61 1.66; H5 -1.89 -1.76 2.54; C6 0.01 -2.67 1.89; O7 0.69 -2.74 2.86; Ir(s) -1.27 0.55 -1.39; Ir(s) 0.88 -1.22 -1.23; Ir(s) 1.22 1.40 -0.59; Ir(s) -2.72 -1.21 0.08; Ir(s) -0.51 -3.09 0.12"}}, "run_times": ["a search for a fragment's poses with the learned potential PET-MAD (79 atoms): 834 s on 16 vCPUs (Intel Xeon).", "a search for a step's saddles with the learned potential PET-MAD (79 atoms): 1,454 s on 16 vCPUs (AMD EPYC).", "rev-vdW-DF2 search for a saddle and its ends in our DFT code, with the learned potential PET-MAD choosing the steps, 2 runs (79 atoms): 488 to 1,706 s each on 16 vCPUs (Intel Xeon).", "rev-vdW-DF2 relaxation of a slab in our DFT code (72 atoms): 37 s on 16 vCPUs (AMD EPYC).", "rev-vdW-DF2 single point on a slab in our DFT code, with a search for lower electronic states, 3 runs (72 to 79 atoms): 23 to 1,292 s each on 16 vCPUs (AMD EPYC, Intel Xeon).", "r²SCAN+rVV10 single point on a slab in our DFT code, with a search for lower electronic states, 2 runs (72 to 79 atoms): 120 to 372 s each on 16 vCPUs (AMD EPYC, Intel Xeon).", "optB88-vdW single point on a slab in our DFT code, with a search for lower electronic states, 2 runs (72 to 79 atoms): 48 to 82 s each on 16 vCPUs (AMD EPYC).", "RPBE single point on a slab in our DFT code, with a search for lower electronic states, 2 runs (72 to 79 atoms): 37 to 54 s each on 16 vCPUs (AMD EPYC).", "searches for saddles and their ends with a learned potential, and not DFT (79 atoms): 34 s on one shared H100.", "rev-vdW-DF2 force constants of an adsorbate by finite differences in our DFT code, 2 runs (79 atoms): 404 to 1,325 s each on 16 vCPUs (AMD EPYC, Intel Xeon)."]}